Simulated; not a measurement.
{"what": "Modifying a surface, as before an etch: added H, on a rearranged form of bare C54-TiSi₂(001)", "coverage": "18 H atoms in the cell, which is 11.5 per nm², or 9/4 for each (1×1) cell of the unreconstructed face", "series": "The coverage changes, through 1, 6, 8, 12, 18, 24 and 36 in the cell.", "method": "Plane-wave PAW DFT in our DFT code, with a smooth cutoff centred on 570 eV, a Γ-centred 3×3 mesh, a dipole correction, and Gaussian smearing of 0.2 eV, extrapolated to zero. Slabs and gases were relaxed in r²SCAN+rVV10. RPBE and rev-vdW-DF2 are single points on the r²SCAN+rVV10 structures and lattice, and of those only rev-vdW-DF2 has dispersion. The cell keeps the untreated lattice, so a modified layer can be strained. Energies have no zero-point, thermal or spin–orbit terms, and none is a barrier. Each slab's energy had a search for lower electronic states, spin-polarised ones included. Each gas is the lowest of a few shapes, in each functional's own lowest spin, which needn't be the measured ground state.", "starting_surface": "Ti₃₂Si₆₄, over 156.7 Å². The slab was cut from the bulk crystal, with 4 atomic layers. The lowest 2 are held at the bulk's places. This four-layer slab takes a slight (2×1) distortion, which is calculated and not a measured one. All that, and any count in its name, describes the surface as it was first made. A further search with nothing added, on learned potentials and then in DFT, found a rearranged form, which is the start here. Its energy against the first, in eV a cell, is -1.05 in r²SCAN+rVV10, -0.67 in RPBE and -0.69 in rev-vdW-DF2. Back bonds broken: 12 Si–Ti and 5 Si–Si. New ones: 1 Ti–Ti, 6 Si–Si and 7 Si–Ti. Atoms other than H, N, O, S and halogens that lie over 1.2 Å from the first places that they best match: 5 Si (up to 3.8 Å; 1 lifted, by up to 1.5) and 2 Ti (up to 3.9 Å). Its top, from which heights count, lies 1.5 Å above the first form's. A real surface needn't have this form.", "search": "Basin hopping with short anneals, on the learned potentials PET-MAD-XS and PET-MAD-S (1.6), which have no spin, tried 14,232 structures, with the added atoms on the surface, in its bonds and beneath it. From the lowest, 200 more were tried on another learned potential. The lowest from a search that began on the surface as it was first made was a start and a candidate too. The lowest structures at a neighbouring coverage (after a further search) and with other added elements were also tried here, first on a learned potential. The surface's own atoms could move, but none was added or lost. A structure didn't count if a molecule had come off (but for a hydride that hydrogen bonds hold), if two like added atoms had bonded, if one lay among the held atoms, or if it stood over 6 Å above the starting top. DFT calculated 23 of them and relaxed 10, with PET-MAD-S choosing the optimiser's steps. DFT ranked them without spin, apart from the few that had a search for lower states. The lowest in this cell needn't be the real surface's form, nor one that it can reach.", "known_errors": "This surface's values haven't been checked against measurements. On elemental metals, r²SCAN+rVV10 overbound 14 measured adatoms by a mean 12% of their bonds (0.41 eV), and RPBE erred by 5%. Against nine measured enthalpies of reactions among main-group gases, the bare electronic energies were off by a mean 2% (0.16 eV) in r²SCAN+rVV10, 8% in RPBE, 5% in rev-vdW-DF2 and 2% in HSE06. Against four of tungsten's fluorides, which also lack spin–orbit coupling, r²SCAN+rVV10 overbound by a mean 7% (0.9 eV). Removal energies haven't been checked against measurements, and aren't etch rates. They can jump by several eV between coverages, with how well the hole heals. Of about 1,600 whose remaining atoms another calculation also reached, a fifth were over 10% lower with the rest in its lowest known form. RPBE's removal energies can be far below the others'. In one test each on Si, TiN and HfO₂, relaxing the slabs in RPBE at its own volume raised them by 1, 5 and 19% (up to 0.65 eV), which closed under a fifth of that difference. A second search, twice as hard and from another seed, ended over 0.05 eV a cell above or below the first in 3 of 78 plain overlayers, and in 33 of 76 rebuilt layers. Those 33 differed by a median 3% of the mean reaction energy (0.04 eV), and four by over 10%. On the same structures and one k-point, VASP differed from our DFT code by a mean 0.7% in both 173 reaction energies (0.01 eV) and 100 removal energies (0.03 eV). Lower structures can still have been missed. A rebuilt layer's shift of levels depends on the structure that its search ended in, which all the methods share. In 76 such layers a second search moved it by a mean 22% (0.24 eV) in r²SCAN+rVV10, and by up to 2 eV, with a change of sign. It moved 78 plain overlayers' shifts by a mean 4%, and seven of those by 0.05 to 0.5 eV.", "lowest_structure_in_r²SCAN+rVV10": "Back bonds broken in the cell: 16. Added atoms that lie beneath a neighbour: 0. Atoms other than H, N, O, S and halogens that lie over 1.2 Å from the starting places that they best match: 6 Si (up to 2.2 Å) and 2 Ti (up to 4.1 Å). With so many moved, another matching of the atoms could give far fewer broken and new bonds. New bonds among the surface's own atoms: 12 Si–Ti and 6 Si–Si. These changes count from a shifted, turned or mirrored copy of the starting surface, which is nearer to this structure. These changes count from the rearranged start. Of the back bonds of the surface as it was first made it breaks fewer (10), so some may only undo that rearrangement.", "reaction_energies_eV (negative is downhill)": [{"reaction": "1/2 H₂(g) → H(surface)", "mean_from_the_starting_surface": {"r²SCAN+rVV10": -0.19, "RPBE": -0.01, "rev-vdW-DF2": -0.16}, "methods_on_its_sign": "too near zero to tell", "mean_from_12_to_18_in_the_cell": {"r²SCAN+rVV10": -0.18, "RPBE": 0.05, "rev-vdW-DF2": -0.12}}, {"reaction": "H(g) → H(surface)", "mean_from_the_starting_surface": {"r²SCAN+rVV10": -2.52, "RPBE": -2.29, "rev-vdW-DF2": -2.59}, "methods_on_its_sign": "they agree"}], "taking_off_an_atom": {"about": "The energy to take one atom of the surface into the gas, alone or with ligands from within 5 Å. PET-MAD-S ranked up to 12 unlike atoms that have enough within that reach, mostly with only their own and the nearest others, and DFT relaxed what the easiest of those left behind. That had no further search, so each value is an upper bound on its reaction's energy in this cell. A lone atom was taken from a modified site. Bonds and moves are net changes, since a like atom can drop into the hole. Only these products were tried.", "from_this_surface": [{"leaves_as": "Ti(g)", "its_unpaired_electrons_in_r²SCAN+rVV10": 4, "energy_eV": {"r²SCAN+rVV10": 6.68, "RPBE": 6.58, "rev-vdW-DF2": 7.14}, "methods_on_the_sign": "they agree", "bonds_cut": {"Si–Ti": 7, "Ti–H": 2}, "atoms_tried": 8, "largest_move_of_the_rest_Å": 0.94}, {"leaves_as": "SiH₄(g)", "its_unpaired_electrons_in_r²SCAN+rVV10": 0, "energy_eV": {"r²SCAN+rVV10": 1.62, "RPBE": 0.65, "rev-vdW-DF2": 1.44}, "methods_on_the_sign": "they agree", "bonds_cut": {"Si–Ti": 2, "Si–Si": 2, "Ti–H": 3, "Si–H": 3}, "its_ligands": "It had 1 of its 4 ligands, and took 3 from other atoms.", "atoms_tried": 12, "largest_move_of_the_rest_Å": 0.43}], "from_the_starting_surface": [{"leaves_as": "Ti(g)", "its_unpaired_electrons_in_r²SCAN+rVV10": 4, "energy_eV": {"r²SCAN+rVV10": 6.74, "RPBE": 6.46, "rev-vdW-DF2": 7.1}, "methods_on_the_sign": "they agree", "bonds_cut": {"Ti–Ti": 1, "Si–Ti": 6}, "atoms_tried": 8, "largest_move_of_the_rest_Å": 0.59}]}, "the_modified_layer": {"about": "All in r²SCAN+rVV10, as means over each group. For the surface's own atoms, two numbers are the values before and after the modification. Bonds are judged by distance. A back bond joins two of the starting surface's atoms, other than H and terminal groups, and counts as broken once it's 25% longer or another atom has gone into it. ICOHP (more negative for a stronger covalent bond, and not a bond energy) and the bond order ICOBI come from our DFT code's own, still provisional projection, and compare only between bonds of the same elements. Bader's charges are left out where their basins are in doubt. Löwdin's depend on the projection, and show only trends.", "added_atoms": [{"atoms": "17 H, bonded to 1 Si and 1 Ti", "height_over_those_Å": 1.12, "Bader_charge_e": -0.67, "Löwdin_charge_e": -0.12, "H–Ti": {"length_Å": 1.915, "range_Å": [1.81, 2.04], "ICOHP_eV": -1.42, "ICOBI": 0.24}, "H–Si": {"length_Å": 1.623, "range_Å": [1.57, 1.7], "ICOHP_eV": -4.32, "ICOBI": 0.56}}, {"atoms": "1 H, bonded to 1 Si", "height_over_those_Å": 1.46, "Bader_charge_e": -0.64, "Löwdin_charge_e": -0.02, "H–Si": {"length_Å": 1.485, "ICOHP_eV": -6.24, "ICOBI": 0.91}}], "lowest_and_highest_added_atom_over_the_starting_top_Å": [-0.62, 1.36], "mean_distance_to_the_nearest_like_added_atom_Å": {"H": 2.23}, "the_surface's_atoms": [{"atoms": "3 Si, bonded to 1 H of the added atoms", "rise_Å": -0.05, "Bader_charge_e": [-0.55, null], "change_of_Löwdin_charge_e": 0.2, "back_bonds_an_atom": {"before": 5.3, "kept": 5.0, "broken": 0.3, "new": {"Si": 0.3}}, "kept_back_bonds": {"to": "Si, Ti", "length_Å": [2.568, 2.593], "ICOHP_eV": [-2.7, -2.63], "ICOBI": [0.482, 0.444]}}, {"atoms": "6 Si, bonded to 2 H of the added atoms", "rise_Å": 0.26, "Bader_charge_e": [-0.59, 0.5], "change_of_Löwdin_charge_e": 0.2, "back_bonds_an_atom": {"before": 5.8, "kept": 4.2, "broken": 1.7, "new": {"Ti": 1.2, "Si": 0.3}}, "kept_back_bonds": {"to": "Si, Ti", "length_Å": [2.57, 2.686], "ICOHP_eV": [-2.6, -1.86], "ICOBI": [0.453, 0.327]}}, {"atoms": "1 Si, bonded to 3 H of the added atoms", "rise_Å": 0.19, "Bader_charge_e": [-0.53, 1.2], "change_of_Löwdin_charge_e": 0.28, "back_bonds_an_atom": {"before": 6.0, "kept": 6.0, "new": {"Ti": 1.0}}, "kept_back_bonds": {"to": "Si, Ti", "length_Å": [2.57, 2.764], "ICOHP_eV": [-2.8, -1.47], "ICOBI": [0.452, 0.233]}}, {"atoms": "1 Ti, bonded to 1 H of the added atoms", "rise_Å": 0.01, "Bader_charge_e": [1.2, 1.27], "change_of_Löwdin_charge_e": -0.06, "back_bonds_an_atom": {"before": 7.0, "kept": 6.0, "broken": 1.0, "new": {"Si": 3.0}}, "kept_back_bonds": {"to": "Si, Ti", "length_Å": [2.651, 2.751], "ICOHP_eV": [-1.9, -1.57], "ICOBI": [0.437, 0.33]}}, {"atoms": "5 Ti, bonded to 2 H of the added atoms", "rise_Å": -0.01, "Bader_charge_e": [1.25, 1.3], "change_of_Löwdin_charge_e": -0.04, "back_bonds_an_atom": {"before": 7.0, "kept": 6.0, "broken": 1.0, "new": {"Si": 1.6}}, "kept_back_bonds": {"to": "Si, Ti", "length_Å": [2.646, 2.689], "ICOHP_eV": [-1.86, -1.68], "ICOBI": [0.4, 0.345]}}, {"atoms": "2 Ti, bonded to 3 H of the added atoms", "rise_Å": -0.04, "Bader_charge_e": [1.25, 1.33], "change_of_Löwdin_charge_e": -0.05, "back_bonds_an_atom": {"before": 6.0, "kept": 5.5, "broken": 0.5, "new": {"Si": 1.5}}, "kept_back_bonds": {"to": "Si", "length_Å": [2.592, 2.653], "ICOHP_eV": [-2.06, -1.68], "ICOBI": [0.439, 0.33]}}], "broken_back_bonds_in_the_cell": 16}, "levels_eV": {"work_function_before_and_after": {"r²SCAN+rVV10": [4.5, 4.29], "RPBE": [4.3, 4.15], "rev-vdW-DF2": [4.58, 4.45]}, "its_change": {"r²SCAN+rVV10": -0.21, "RPBE": -0.15, "rev-vdW-DF2": -0.13}}, "other_structures": {"others_that_r²SCAN+rVV10_relaxed_to_within_0.01_to_0.2_eV_a_cell": 7, "some_with_other_sites_or_bonds (which needn't be the next lowest)": [{"r²SCAN+rVV10_energy_above_this_one_eV_a_cell": 0.17, "added_atoms": "6 H bonded to 1 Si; 6 H bonded to 1 Si and 1 Ti; 3 H bonded to 2 Ti; 3 H bonded to 3 Ti. Broken bonds of the surface's own: 38. New ones: 28."}, {"r²SCAN+rVV10_energy_above_this_one_eV_a_cell": 0.82, "added_atoms": "14 H bonded to 1 Si and 1 Ti; 2 H bonded to 1 Si; 2 H bonded to 2 Ti. Broken bonds of the surface's own: 0. New ones: 1."}]}, "structure": {"about": "Relaxed in r²SCAN+rVV10, in Cartesian Å, and without its 48 deepest atoms.", "cell": [[12.547, 0.0, 0.0], [-1.763, 12.492, 0.0], [0.0, 0.0, 26.0]], "added": ["H 7.81 7.08 11.34", "H 10.46 6.25 9.85", "H 0.32 6.10 9.81", "H 1.07 11.59 9.76", "H -0.99 11.02 9.74", "H 4.41 8.69 9.73", "H 11.78 1.38 9.71", "H 9.72 0.87 9.69", "H 3.77 11.64 9.63", "H 2.26 8.06 9.62", "H 3.35 3.89 9.62", "H 8.36 4.29 9.57", "H 6.96 9.98 9.53", "H 5.81 12.04 9.50", "H 2.47 10.11 9.41", "H 9.80 9.03 9.41", "H 1.14 3.56 9.38", "H 8.44 2.31 9.36"], "others": ["Si 7.57 7.18 9.88", "Si 11.64 6.20 8.82", "Si -0.10 12.00 8.73", "Si 10.90 0.45 8.67", "Si 3.23 8.94 8.65", "Si 2.22 4.36 8.50", "Si 7.57 3.37 8.49", "Si 6.40 5.86 8.46", "Ti 5.91 8.69 8.45", "Si 4.91 11.21 8.44", "Ti 9.24 5.52 8.40", "Ti 1.48 6.91 8.39", "Ti 4.82 3.82 8.38", "Ti 0.47 1.99 8.38", "Ti 2.40 11.68 8.38", "Ti 8.39 0.79 8.37", "Ti 10.37 10.49 8.36", "Si 7.75 10.76 8.35", "Si 8.86 8.27 8.34", "Si 4.03 6.32 8.31", "Si 5.68 1.43 8.31", "Si 3.12 1.61 8.27", "Si 11.16 3.76 8.13", "Si -0.38 8.67 8.12", "Ti 0.04 10.91 6.34", "Ti -0.87 6.24 6.34", "Ti 10.74 1.56 6.33", "Si 6.33 7.27 6.33", "Ti 3.61 7.82 6.32", "Ti 7.17 4.70 6.30", "Si 8.03 2.13 6.29", "Si 0.10 3.59 6.29", "Si 2.79 10.37 6.28", "Ti 2.72 3.10 6.28", "Si 8.95 6.82 6.28", "Ti 6.27 0.00 6.28", "Si 7.22 11.97 6.28", "Si 5.36 9.91 6.27", "Si 1.80 5.66 6.26", "Ti 8.07 9.38 6.26", "Si 10.73 8.90 6.26", "Si 1.00 8.30 6.25", "Si 4.45 5.19 6.24", "Si 9.81 4.21 6.24", "Si 3.58 0.48 6.23", "Si 5.40 2.60 6.23", "Si 0.94 1.00 6.19", "Si 9.82 11.49 6.19"]}, "run_times": ["r²SCAN+rVV10 relaxation of the starting surface in our DFT code, with other functionals' single points, 2 runs (96 atoms): 1,681 to 2,673 s each on 16 vCPUs (AMD EPYC, Intel Xeon).", "r²SCAN+rVV10 relaxations of a gas in our DFT code, with other functionals' single points, 4 runs (1 to 5 atoms): 29 to 350 s each on 8 vCPUs (AMD EPYC).", "r²SCAN+rVV10 relaxations with the treatment undone, in our DFT code (96 atoms): 451 s on 32 vCPUs (AMD EPYC).", "r²SCAN+rVV10 relaxations of the surfaces that products leave behind, in our DFT code, with other functionals' single points, 2 runs (95 to 109 atoms): 4,772 to 6,990 s each on 32 vCPUs (Intel Xeon).", "basin hopping on the learned potentials PET-MAD-XS and PET-MAD-S (1.6), 4 runs (114 atoms): 1,994 to 4,159 s each on 16 vCPUs (AMD EPYC, Intel Xeon).", "random changes to structures, with no calculation: 8 s on 4 vCPUs (Intel Xeon).", "relaxations with a learned potential, and not DFT, 2 runs (114 atoms): 1 to 20 s each on one shared H100.", "r²SCAN+rVV10 relaxations of a coverage's candidates in our DFT code, with other functionals' single points, 2 runs (114 atoms): 1,075 to 3,412 s each on 32 vCPUs (AMD EPYC)."]}